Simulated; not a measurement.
{"formula": "La3SiTe2", "space_group": "Immm", "property": "plasma frequency and Fermi velocity", "method": {"name": "r²SCAN+rVV10", "program": "The DFT code and BoltzTraP2 26.3.1", "known_error": "In our tests on 28 metals, its plasma frequencies missed the measured ones by 13% in the median and were mostly too high, most of all in the magnets Fe and FeSn, at 1.7 and 2.6 times the measured."}, "notes": ["BoltzTraP2 interpolated the bands from 454 irreducible k-points. The sums over the Fermi surface are at 300 K, without spin–orbit coupling. The plasma frequency is Drude's, unscreened. All electrons are taken to have one mean free path λ, which isn't calculated. Correlations that make electrons heavier are left out."], "values": {"plasma_frequency_eV": 3.23, "rms_fermi_velocity_1e5_m_per_s": 5.94, "resistivity_times_mean_free_path_1e-16_ohm_m2": 28.5, "lowest_plasma_frequency_eV": 3.01, "highest_plasma_frequency_eV": 3.48, "resistivity_times_mean_free_path_along_best_axis_1e-16_ohm_m2": 25.3, "resistivity_times_mean_free_path_along_worst_axis_1e-16_ohm_m2": 32.6}, "structure": {"cell": {"a": 4.488, "b": 6.384, "c": 13.726}, "sites": [["La", "2a", 0, 0, 0], ["La", "4i", 0, 0, 0.3499], ["Si", "2d", 0.5, 0, 0.5], ["Te", "4j", 0.5, 0, 0.1718]], "relaxed_in": "r²SCAN+rVV10", "starting_structure": "a guess, made by putting other elements into a structure that a learned potential had relaxed, and scaling its cell"}, "ground_state": {"method": "r²SCAN+rVV10", "program": "dft", "energy_above_hull_meV_per_atom": 15, "magnetic_order": "none"}, "notes_on_the_results": {"notes": ["The plasma frequency is 3.48 eV along b, 3.19 along c and 3.01 along a, with a root mean square of 3.23. On their own k-mesh, these sums have 0.37 states per eV and atom at the Fermi level.", "The resistivity times λ is 25.3 × 10⁻¹⁶ Ω m² along b, 28.5 along c and 32.6 along a, with a harmonic mean of 28.5.", "The remaining notes are on the crystal's structure and ground state.", "The crystal lies 15 meV per atom above another structure of this formula, one from Alexandria in space group Fddd."]}, "run_times": {"this_property": ["r²SCAN+rVV10 single point with band energies (6 atoms, 240 k-points, bands at 77 k-points): 35 s on 4 vCPUs (Intel Xeon).", "r²SCAN+rVV10 single point with band energies, 4 runs (6 atoms, 240 k-points): from 7 s (bands at 192 k-points) to 20 s (bands at 320 k-points) on 16 vCPUs, summing to 51 s.", "BoltzTraP2, band interpolation and Boltzmann transport, 3 runs (6 atoms, 3 bands): from 5 s (77 irreducible k-points) to 5 s (454 irreducible k-points) on 4 vCPUs (AMD EPYC), summing to 15 s.", "Together these used 17 vCPU-minutes."]}}